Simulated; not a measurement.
{"fragment": "Sc(N(CH3)2)3", "formula": "ScC6H18N3", "covered_by": "CH3CH(CH2)CH3*, 7 in the cell, or 3.4 a nm²", "abbreviations": {"CH3CH(CH2)CH3": "isobutyl, C4H9"}, "face": "Al₃Sc(111)", "about": "Part of a network of reactions for the thermal atomic layer deposition of Al3Sc on itself. The slab was cut from the crystal at rev-vdW-DF2's lattice (a = 4.094 Å), and is 7.3 Å thick, with its lowest 50% of atoms held and Al and Sc outermost. In rev-vdW-DF2 it had the lowest surface energy of 9 endings of 5 low-index faces that aren't polar, each in its smallest cell, at chemical potentials midway between those of the film's equilibria with its two neighbouring solids. In rev-vdW-DF2's tests of this slab with Cl, CO and an adatom, a finer k-mesh than the energies' moved an energy of adsorption by up to 0.03 eV (2.3%), a wider cell (where the site was the same) by 0.04 eV (2.8%), and more held layers by 0.11 eV (7.6%), where the percentages are of those energies' mean size.", "method": "Plane-wave PAW DFT in our DFT code. rev-vdW-DF2 made the structures and vibrations, from starts that learned potentials proposed, and r²SCAN+rVV10, optB88-vdW and RPBE are single points on those structures. optB88-vdW is close kin to rev-vdW-DF2, so their agreement shows little. RPBE has no dispersion, so it binds large fragments too weakly, to the slab and to each other. A star marks what is adsorbed. Energies are electronic, with no zero-point energy unless they say so. PET-MAD ran with D3 dispersion. The slab is Al84Sc28, with its lowest 56 atoms held, in a cell of 2.03 nm² by 30 Å, with a dipole correction. Its k-mesh is 2×2 shifted for structures and 2×2 shifted for energies, which are extrapolated from a Gaussian smearing of 0.2 eV. Each energy had a search for lower electronic states. rev-vdW-DF2's also tested for a magnet, and the other methods have spin only where it found one. In a bond or a structure the slab's atoms are marked (s) and the layer's (l), and z is from the slab's highest atom under the layer alone. Atoms count as bonded within 1.22 times the sum of their covalent radii plus 0.1 Å, and hollows of different stacking aren't told apart. Wavenumbers are with the slab held still, so by the reduced mass the stretch of a bond to one of its atoms is too low, by up to about half where that atom is much the lighter. The layer is held still too, so the stretch of a heavy atom's bond to one of its light atoms can be several times too low. The layer's copies are spectators, and whatever the equation names is added to them. Every structure has that same count, which stay whole on the slab but are arranged anew, and its energy is taken against the layer alone, as its own search arranged it, which needn't be the lowest way. What is added can squeeze the spectators into the rest of a small cell, which can cost more than on a wide face at this coverage. Only a metal atom that is added, bare or in a complex, may bond to spectators, and not if one of its ligands is their like. Any other bond to one counts as another species, and so as another step. Whether such a layer would form, or last at a process's temperature, isn't tested here.", "the_layer_alone_in_rev-vdW-DF2": {"copies_by_their_bonds": {"C to 1 Al and 1 Sc; H to 1 Sc": 7}}, "known_errors": ["Against 9 binding energies of H, O and small molecules on Ru, Rh and Ir, derived from measurements, the mean absolute error was 0.33 eV (29% of the mean size) in rev-vdW-DF2, 0.49 (43%) in r²SCAN+rVV10, 0.33 (29%) in optB88-vdW and 0.29 (25%) in RPBE. In rev-vdW-DF2, all of them were too strong. RPBE's error is mostly that of NH₃ and two alkanes, which it binds too weakly or not at all. In rev-vdW-DF2, 7 differences between them of over 0.2 eV (0.61 on average) were 25% off, and 100% had the right sign. So rev-vdW-DF2 missed our pass mark (0.2 eV and 25%, with differences under 50% off and 85% right in sign). Trends between faces are barely tested. No measured case had a halogen, a precursor or a large ligand, or was on Mo or a compound.", "In all 26 whole reactions that were checked against tabulated enthalpies (of metal halides, carbonyls and RuO₄), all four methods put the way from the gaseous precursor to the film too far uphill, by a mean 1.6 to 1.9 eV a molecule (47% to 57% of the mean size). Their spread doesn't show this error, and how it's shared among the steps is unknown.", "That check is of clean faces. Among spectators only two values were checked, water's binding among O on Ru and CO's barrier to burning among O on Rh (with 0.44 of a layer, against the measured 0.5), and the mean absolute error was 0.18 eV (20% of the mean size) in rev-vdW-DF2, 0.33 (37%) in r²SCAN+rVV10, 0.18 (21%) in optB88-vdW and 0.27 (30%) in RPBE. These are too few for a pass.", "A lower arrangement may exist. A fragment that is no step's reactant has seldom had such a start.", "Of 161 random states and tops on covered faces, a search twice as long from another seed found one lower by over 0.1 eV for 29 (18%), by 1.12 eV at most, and only a higher one for 25. It found one for 1 of the 2 that had none.", "In 14 random cases with no spin in the narrower cells, VASP's r²SCAN+rVV10 gave the saddles' heights over their two ends within 0.008 eV of this program's on average (1.0% of their mean size), and 0.04 eV at worst."], "search": "The learned potential PET-MAD relaxed 56 starts, and then 32 changes to the lowest. The starts brought the free molecule down onto the layer or into a hole in it, or took its poses from the clean face, so a lower form may lie behind a barrier. Another learned potential relaxed the lowest again. DFT relaxed 4 of the proposed structures.", "reaction": "Sc(N(CH3)2)3(g) → Sc(N(CH3)2)3*", "its_energy_eV": {"covered": {"rev-vdW-DF2": -0.81, "r²SCAN+rVV10": -0.87, "optB88-vdW": -1.08, "RPBE": 0.31, "range": "1.39 eV, 181% of their mean size (0.27 eV without RPBE)", "signs": "differ, but only by RPBE's"}, "clean": {"rev-vdW-DF2": -2.76, "r²SCAN+rVV10": -2.94, "optB88-vdW": -2.93, "RPBE": -0.75}}, "rise_from_the_clean_face_eV": {"rev-vdW-DF2": 1.95, "r²SCAN+rVV10": 2.06, "optB88-vdW": 1.85, "RPBE": 1.05, "range": "1.01 eV, 58% of their mean size (0.21 eV without RPBE)", "signs": "agree"}, "entrance": {"about": "A rough estimate of what it costs to get through the layer. PET-MAD pressed the molecule through the layer onto the slab and lifted it off in several ways, and DFT relaxed only the highest point of the lowest one or two, with the height of its centre held and springs that keep its bonds from stretching far, which can raise it. A point whose layer then moved by over 0.8 Å is passed over, so the easiest way in may be lower. It lay 2.7 Å from the slab. That is no saddle, it includes any rearranging of the layer, and the factor has no entropy. In rev-vdW-DF2 it takes 1.8 eV/Å to hold it there, so it's on a steep slope, and the top lies elsewhere. The layer moved by up to 0.6 Å in that relaxation, so a point further in may lie higher.", "above_the_free_molecule_eV": {"rev-vdW-DF2": 0.69, "r²SCAN+rVV10": 0.42, "optB88-vdW": 0.48, "RPBE": 4.57, "range": "4.15 eV, 269% of their mean size (0.27 eV without RPBE)", "signs": "agree"}, "°C": [200, 300, 400], "log10_Boltzmann_factor": {"rev-vdW-DF2": [-7.4, -6.1, -5.2], "r²SCAN+rVV10": [-4.4, -3.7, -3.1], "optB88-vdW": [-5.1, -4.2, -3.6], "RPBE": [-48.7, -40.2, -34.2], "range": [44.3, 36.5, 31.1], "range_without_RPBE": [3.0, 2.4, 2.1]}}, "in_rev-vdW-DF2": {"bonded": "it lies clear of the slab; Sc to a spectator's C", "bonded_on_the_clean_face": "Sc to 3 Al and 3 Sc; N to 1 Sc (×3)", "bonds_to_the_slab_Å": "none, and the nearest contact is 5.11 Å", "own_bonds_Å": {"Sc1–N6": 2.02, "C2–N6": 1.45, "N6–C7": 1.45, "Sc1–N15": 2.02, "C11–N15": 1.45, "N15–C16": 1.45, "Sc1–N24": 2.02, "C20–N24": 1.45, "N24–C25": 1.45}, "bader_charge_e": 0.01, "bader_charges_e": {"Sc1": 1.82, "C2": 0.34, "N6": -1.17, "C7": 0.35, "C11": 0.36, "N15": -1.17, "C16": 0.33, "C20": 0.34, "N24": -1.18, "C25": 0.35}, "work_function_eV": {"the_layer_alone": 3.69, "with_it": 4.0}, "wavenumbers_cm-1": "28 36 44 56 62 64 70 77 84 99 103 111 122 142 150 199 200 223 258 260 269 274 286 298 309 328 331 499 542 546 933 936 949 1048 1049 1049 1064 1066 1066 1112 1113 1114 1143 1148 1152 1226 1227 1228 1386 1390 1391 1404 1409 1412 1414 1415 1420 1424 1428 1428 1445 1446 1447 1461 1462 1463 2804 2806 2815 2827 2830 2836 2838 2841 2854 2855 2859 2865 2917 2934 2943 2974 2981 2982", "to_the_nearest_spectators_Å": ["Sc1–C(l) 2.75", "H23–H(l) 2.31", "H21–H(l) 2.52", "N24–H(l) 2.60"], "structure_Å": "Sc1 0.00 0.00 6.22; C2 -1.21 -2.63 7.10; H3 -2.08 -2.02 6.79; H4 -1.34 -2.87 8.17; H5 -1.26 -3.59 6.54; N6 0.03 -1.92 6.84; C7 1.17 -2.73 7.21; H8 1.21 -3.68 6.63; H9 2.12 -2.19 7.02; H10 1.15 -3.02 8.28; C11 -2.84 0.93 7.35; H12 -2.89 -0.10 7.74; H13 -3.71 1.08 6.68; H14 -2.99 1.62 8.21; N15 -1.58 1.17 6.68; C16 -1.49 2.54 6.20; H17 -2.30 2.78 5.47; H18 -1.57 3.28 7.01; H19 -0.53 2.71 5.69; C20 2.92 0.22 5.61; H21 3.42 0.84 4.84; H22 3.70 -0.08 6.34; H23 2.58 -0.70 5.10; N24 1.81 0.91 6.23; C25 2.23 2.12 6.90; H26 2.97 1.92 7.69; H27 2.69 2.85 6.20; H28 1.37 2.62 7.37; C(l) -0.54 -0.28 3.54; H(l) 3.07 -2.85 4.42; H(l) 5.58 -0.25 4.13; H(l) 1.75 2.29 4.03"}, "notes": ["Sc(N(CH3)2)3* is bound differently on the clean face (Sc to 3 Al and 3 Sc; N to 1 Sc (×3)), so the two faces' values are of unlike states."], "run_times": ["a search for a fragment's layers with the learned potential PET-MAD (268 atoms): 8,080 s on 16 vCPUs (Intel Xeon).", "anneals by molecular dynamics, and relaxations with a learned potential, and not DFT (203 atoms): 149 s on one shared H100.", "relaxations with a learned potential, and not DFT, 2 runs (203 to 231 atoms): 2 to 5 s each on one shared H100.", "rev-vdW-DF2 relaxation of a slab in our DFT code, 4 runs (203 atoms): 196 to 915 s each on 16 vCPUs (AMD EPYC, Intel Xeon).", "rev-vdW-DF2 single point on a slab in our DFT code, with a search for lower electronic states, 7 runs (203 to 231 atoms): 59 to 529 s each on 16 vCPUs (AMD EPYC, Intel Xeon).", "a search for a fragment's poses with the learned potential PET-MAD (140 atoms): 2,097 s on 16 vCPUs (AMD EPYC).", "a search for a fragment's poses among spectators with the learned potential PET-MAD (231 atoms): 3,394 s on 16 vCPUs (AMD EPYC).", "rev-vdW-DF2 relaxation of a slab in our DFT code, 4 runs (231 atoms): 212 to 530 s each on 32 vCPUs (AMD EPYC).", "r²SCAN+rVV10 single point on a slab in our DFT code, with a search for lower electronic states, 4 runs (203 to 231 atoms): 152 to 337 s each on 16 vCPUs (AMD EPYC, Intel Xeon).", "optB88-vdW single point on a slab in our DFT code, with a search for lower electronic states, 4 runs (203 to 231 atoms): 68 to 206 s each on 16 vCPUs (Intel Xeon).", "RPBE single point on a slab in our DFT code, with a search for lower electronic states, 4 runs (203 to 231 atoms): 40 to 72 s each on 16 vCPUs (AMD EPYC).", "rev-vdW-DF2 force constants of an adsorbate by finite differences in our DFT code, 5 runs (231 atoms): 965 to 2,470 s each on 16 vCPUs (AMD EPYC, Intel Xeon).", "rev-vdW-DF2 relaxation with a molecule's height held in our DFT code, with the learned potential PET-MAD choosing the steps (231 atoms): 140 s on 32 vCPUs (AMD EPYC)."]}